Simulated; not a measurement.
{"formula": "NaBaAsS3", "space_group": "P2_1/c", "property": "refractive index and optical absorption", "method": {"name": "r²SCAN+rVV10 by independent particles, moved to HSE06's gap, without excitons, local fields, phonons or spin–orbit coupling", "program": "dft", "known_error": "In our tests on 54 crystals with direct gaps over 1.2 eV, it missed the refractive index measured below the gap by 3% on average, while Abbe numbers were about a quarter too high, and absorption near the edge was often only half the measured."}, "notes": ["Local fields, which are strong in a molecule or a molecular ion, would lower the index most along its bonds, and can halve the birefringence.", "The onsets share the error of HSE06's gap. In our tests on 150 semiconductors to which it gave 1 to 4 eV, HSE06 missed the measured gap by 0.3 eV on average, and was up to about 1 eV too narrow in ionic ones.", "Coordinates of k are in the reciprocal axes of the conventional cell.", "The remaining notes are on the crystal's structure and ground state.", "The gap in r²SCAN+rVV10 is typically 20 to 30% too narrow, by our tests."], "structure": {"cell": {"a": 5.971, "b": 14.026, "c": 7.708, "beta": 105.86}, "sites": [["Na", "4e", 0.2327, 0.2078, 0.0617], ["Ba", "4e", 0.3368, 0.5813, 0.7351], ["As", "4e", 0.1275, 0.5977, 0.1782], ["S", "4e", 0.1917, 0.0355, 0.8528], ["S", "4e", 0.247, 0.7121, 0.3879], ["S", "4e", 0.264, 0.1208, 0.3868]], "relaxed_in": "r²SCAN+rVV10", "starting_structure": "a guess, made by putting other elements into another crystal's structure, and relaxing or resizing it with learned potentials"}, "values": {"refractive_index_at_long_wavelengths": 2.25, "electronic_permittivity": 5.07, "refractive_index_at_589_nm": 2.38, "refractive_index_at_589_nm_by_polarisation": {"at 16° from c": 2.24, "along b": 2.42, "at 31° from a": 2.48}, "birefringence_at_long_wavelengths": 0.198, "birefringence_at_589_nm": 0.24, "abbe_number": null, "onset_of_direct_absorption_at_1_per_μm_eV": 2.9, "onset_above_band_gap_eV": 0.22, "onset_of_direct_absorption_at_10_per_μm_eV": 3.44, "direct_absorption_at_589_nm_per_μm": 0, "efficiency_of_an_ideal_solar_cell_0.5_μm_thick_by_direct_absorption_percent": 6.6}, "ground_state": {"method": "r²SCAN+rVV10", "program": "dft", "energy_above_hull_meV_per_atom": 0, "magnetic_order": "none"}, "notes_on_the_results": {"notes": ["Every transition is moved up by 0.57 eV, which makes the least direct gap 2.68 eV, as in HSE06. That is also its band gap.", "The transition across r²SCAN+rVV10's least direct gap, at the zone-boundary point k = (0.5, 0, 0), is weak: its Kane energy 2|p|²/m is 0.50 eV, as a mean over polarisations. The first transition at that point whose mean Kane energy is 1 eV or more lies 0.57 eV higher.", "Some polarisation reaches 1 per μm at 2.69 eV, and at 3.27 eV all of them do, a spread of 0.58 eV. The first polarisation lies at 16° from a and the last along b, 90° apart.", "Up to 10 eV, the mean ε₂, smoothed by 0.1 eV, has a peak of 7.7 at 7.3 eV.", "The mean index rises by 0.1220 from 656 to 486 nm, for an Abbe number of 11.3, which doesn't count, since the crystal absorbs at or near those wavelengths.", "Sunlight (AM1.5G) offers 4.2 mA/cm² above the band gap of 2.68 eV, of which a film 500 nm thick on a mirror, with no reflection at its front, absorbs 3.0. With only the radiative loss of a perfect absorber with that gap, a film's efficiency would be 6.6%."]}, "run_times": {"this_property": ["HSE06 single point with band energies (24 atoms, 18 k-points, bands at 7 k-points): 63 s on 32 vCPUs (Intel Xeon).", "r²SCAN+rVV10 single point with independent-particle optics (24 atoms, 24 k-points, 12-point k-mesh for the optics, 236 bands, k·p interpolation between the k-points): 1.9 min on 16 vCPUs (Intel Xeon).", "r²SCAN+rVV10 single point with independent-particle optics (24 atoms, 24 k-points, 1 k-point for the optics, 63 empty bands): 32 s on 16 vCPUs (Intel Xeon).", "Together these used 72 vCPU-minutes."]}}